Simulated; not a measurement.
{"formula": "Cs4B9S9", "space_group": "P-1", "property": "orbital make-up of the electronic states", "method": {"name": "r²SCAN, with Löwdin's projections of the states", "program": "our DFT code", "known_error": "In our tests on 61 crystals, our DFT code and VASP agreed within 0.05 eV on a centre and 1 point on a share nine times in ten, but another choice of orbitals often changes a share by 10 to 60% of itself, and typically moves a centre by 0.1 eV, or by 0.3 for an early metal's d and 0.7 for a metal's p."}, "notes": ["Our DFT code projects the states on free atoms' orbitals, made orthogonal by Löwdin's method, and our own script averages over energy, so counts and shares are approximate.", "A shell's centre is the mean energy of the middle 80% of its filled states, over all its element's atoms, and its marks are the means around their 10% and 90% points. Its count includes its share of the bonds, so a formally empty shell has one too.", "Energies are from the valence-band top, and states are counted down to −17 eV. A shell may have gaps between its marks, so its centre is a mean and needn't be a level. Weight in a distant band can pull a mark far out, and the centre too.", "The shares of the highest filled and the lowest empty state are means over any states that are degenerate with them. Those within 0.3 eV can differ, since a flatter band nearby can outweigh that state.", "The rest of the states lies in shells that aren't named, such as most elements' outer s, or in no orbital, as between the atoms. Most metals' empty p shells aren't projected on, so their neighbours' counts and shares take in part of that weight.", "The empty d shell of Cs isn't projected on, so the other atoms' shares take in part of that weight.", "These states are calculated without spin–orbit coupling, which would split Cs 5p.", "The remaining notes are on the crystal's structure and ground state.", "The gap in r²SCAN is typically 20 to 30% too narrow, by our tests."], "structure": {"cell": {"a": 10.432, "b": 10.465, "c": 10.966, "alpha": 103.44, "beta": 92.16, "gamma": 109.7}, "sites": [["Cs", "2i", 0.0108, 0.1492, 0.3786], ["Cs", "2i", 0.3706, 0.1137, 0.13], ["Cs", "2i", 0.3821, 0.3156, 0.7594], ["Cs", "2i", 0.3787, 0.7445, 0.5297], ["B", "2i", 0.024, 0.3787, 0.8772], ["B", "2i", 0.0315, 0.6618, 0.98], ["B", "2i", 0.0413, 0.4906, 0.1456], ["B", "2i", 0.1332, 0.5615, 0.9179], ["B", "2i", 0.1395, 0.454, 0.0222], ["B", "2i", 0.1414, 0.628, 0.0843], ["B", "2i", 0.1793, 0.8522, 0.3007], ["B", "2i", 0.2302, 0.8237, 0.8565], ["B", "2i", 0.2574, 0.4288, 0.2501], ["S", "2i", 0.0107, 0.232, 0.7362], ["S", "2i", 0.0851, 0.8353, 0.9433], ["S", "2i", 0.1079, 0.4749, 0.2985], ["S", "2i", 0.2577, -0.0007, 0.4314], ["S", "2i", 0.2688, 0.6593, 0.8333], ["S", "2i", 0.2823, 0.776, 0.1935], ["S", "2i", 0.2864, 0.4115, 0.0812], ["S", "2i", 0.3296, 0.9651, 0.7981], ["S", "2i", 0.3697, 0.4067, 0.3607]], "relaxed_in": "r²SCAN", "starting_structure": "a measured one from the Crystallography Open Database"}, "values": {"filled_shells": {"Cs 5p": {"electrons_per_atom": 6.0, "centre_eV": -7.62, "lower_mark_eV": -8.2, "upper_mark_eV": -7.2}, "B 2p": {"electrons_per_atom": 2.4, "centre_eV": null, "lower_mark_eV": null, "upper_mark_eV": -1.6}, "S 3p": {"electrons_per_atom": 4.5, "centre_eV": -2.13, "lower_mark_eV": -5.8, "upper_mark_eV": -0.2}}, "shares_within_0.3_eV_of_the_valence_band_top_percent": {"S 3p": 91, "B 2p": 5, "the rest": 5}, "shares_within_0.3_eV_of_the_conduction_band_bottom_percent": {"B 2p": 45, "S 3p": 27, "the rest": 29}, "shares_of_the_highest_filled_state_percent": {"S 3p": 93, "B 2p": 3, "the rest": 4}, "shares_of_the_lowest_empty_state_percent": {"B 2p": 52, "S 3p": 22, "the rest": 27}}, "ground_state": {"method": "r²SCAN", "program": "our DFT code", "energy_above_hull_meV_per_atom": 0, "magnetic_order": "none"}, "notes_on_the_results": {"notes": ["Part of B 2p lies far down, among the s bands, which pull its lower mark down to −13.0 eV, and can pull its centre too, which comes out at −5.72 eV, so neither is given as a value.", "The highest energy at which Cs 5p holds most of the states is −7.19 eV, with no empty range between that and the next filled states."]}, "run_times": {"this_property": ["Our DFT code, r²SCAN single point with density of states (44 atoms, 3×3×3 k-mesh, 6×6×6 k-mesh for the density of states): 4.0 min on 16 vCPUs (AMD EPYC)."]}}